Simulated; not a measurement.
{"formula": "KSb", "space_group": "P2_1/c", "property": "the gap, split-off energies, and Rashba and valley splittings of an insulator", "method": {"name": "a study of the band edges with spin–orbit coupling, starting from the crystal as relaxed in r²SCAN+rVV10", "program": "dft", "settings": {"functional": "r2SCAN"}, "run_in": "r²SCAN with spin–orbit coupling", "as_run": ["The DFT code calculated the crystal again in r²SCAN with spin–orbit coupling, self-consistently and with no atom moved."], "in_general": "The DFT code finds the band edges self-consistently with spin–orbit coupling, on the ground state's structure. A Rashba or other linear coefficient is half the slope at which the spins' branches part, from where time reversal joins them. In r²SCAN, split-off energies lie typically 5% under the measurements in Carrier and Wei (arXiv:cond-mat/0403409). One giant Rashba splitting matches Sakano's photoemission (arXiv:1205.3005). The gaps are too narrow. The DFT code gives the levels and spins. Our own scripts take their differences and slopes, and take the crystal field out of a split-off energy by Hopfield's model."}, "notes": ["The DFT code calculated the crystal again in r²SCAN with spin–orbit coupling, self-consistently and with no atom moved.", "The crystal has an inversion, which with time reversal keeps every level twofold, so no band's spins are split."], "structure": {"cell": {"a": 7.149, "b": 6.932, "c": 13.352, "beta": 115.02}, "sites": [["K", "4e", 0.2205, 0.0992, 0.3313], ["K", "4e", 0.2403, 0.6675, 0.5325], ["Sb", "4e", 0.3175, 0.1677, 0.6217], ["Sb", "4e", 0.3207, 0.5995, 0.2869]], "relaxed_in": "r²SCAN+rVV10", "starting_structure": "a measured one from the Crystallography Open Database"}, "values": {"band_gap_with_spin–orbit_coupling_in_r²SCAN_in_eV": 0.93, "split-off_energy_of_the_valence_edge_in_r²SCAN_in_eV": null, "spin_splitting_at_the_valence_edge_in_r²SCAN_in_meV": 0, "linear_coefficient_of_the_valence_edge's_spin_splitting_in_r²SCAN_in_eV_Å": 0, "share_of_Rashba's_pattern_in_the_valence_edge's_spins_in_r²SCAN_in_%": 0, "share_of_the_valence_edge's_spins_on_one_axis_in_r²SCAN_in_%": null, "overall_share_of_the_valence_edge's_spins_on_one_axis_in_r²SCAN_in_%": null, "split-off_energy_of_the_conduction_edge_in_r²SCAN_in_eV": null, "spin_splitting_at_the_conduction_edge_in_r²SCAN_in_meV": 0, "linear_coefficient_of_the_conduction_edge's_spin_splitting_in_r²SCAN_in_eV_Å": 0, "share_of_Rashba's_pattern_in_the_conduction_edge's_spins_in_r²SCAN_in_%": 0, "share_of_the_conduction_edge's_spins_on_one_axis_in_r²SCAN_in_%": null, "overall_share_of_the_conduction_edge's_spins_on_one_axis_in_r²SCAN_in_%": null, "valley_splitting_of_the_valence_edge_in_r²SCAN_in_meV": 0}, "notes_on_the_results": {"notes": ["Band gap with the coupling: 0.93 eV, indirect, from a point near k = (0.17, 0, 0.25) to a point near k = (0.25, 0, −0.04), against 0.96 eV without it. At the conduction edge's k-point the direct gap is only 23 meV wider. Here k is in the reciprocal axes of the conventional cell.", "Without the coupling, neither edge is a threefold level that lies clear of the other bands, so no split-off energy is given."]}, "run_times": {"this_calculation": ["r²SCAN single point (16 atoms, 18 k-points): 23 s on 4 vCPUs (Intel Xeon).", "r²SCAN single point (16 atoms, 72 k-points): 11 s on 16 vCPUs (AMD EPYC).", "r²SCAN single point with band energies, 3 runs (16 atoms, 48 k-points): from 7 s (bands at 33 k-points) to 18 s (bands at 91 k-points) on 16 vCPUs (AMD EPYC), summing to 34 s.", "r²SCAN+SOC single point with band energies (16 atoms, 36 k-points, with a search for the band edges over many further k-points): 28 s on 16 vCPUs (AMD EPYC).", "Together these used 21 vCPU-minutes."]}}